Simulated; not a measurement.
{"formula": "CsCdPuSe3", "space_group": "Cmcm", "property": "effective masses", "method": {"name": "r²SCAN+rVV10 without spin–orbit coupling or phonons, as the bare bands' conductivity masses, averaged over each edge's carriers at 300 K", "program": "The DFT code and BoltzTraP2 26.3.1", "known_error": "We have no test on magnets or on bands as narrow as its electrons', whose masses depend strongly on the functional, and whose real carriers often hop as small polarons."}, "notes": ["A carrier's mass is the harmonic mean over directions.", "The distance to the next band is the least at one k-point, among the states within 0.1 eV of the edge.", "A density-of-states mass is that of one band with both spins which would hold as many carriers.", "The moments are held in their order, which a real crystal may have lost at 300 K. Another order, even of nearly the same energy, can halve or double a heavy mass.", "Values are capped at 50 mₑ. A heavier mass is only rough, and the interpolation's noise can make it far too light.", "In reality an actinide's 5f bands are much changed by spin–orbit coupling and by correlation, which are left out, so the figures for any edge that is made of them are only a rough guide.", "Coordinates of k are in the reciprocal axes of the conventional cell.", "The remaining notes are on the crystal's structure and ground state.", "A partly filled 5f shell has several states in r²SCAN, and a calculation can end in one that is up to 0.1 eV per atom above the lowest, with another gap and another ranking of the magnetic orders.", "r²SCAN puts the filled 5f levels of plutonium too high and the empty ones too low, so the real gap may be much wider than r²SCAN's.", "r²SCAN+rVV10 can choose the wrong magnetic order, or give one to a crystal that really has none."], "caution": "Some of these results are doubtful; see the notes after them.", "structure": {"cell": {"a": 4.336, "b": 15.725, "c": 11.283}, "sites": [["Cs", "4c", 0, 0.257, 0.25], ["Cd", "4c", 0, 0.5413, 0.25], ["Pu", "4a", 0, 0, 0], ["Se", "4c", 0, 0.9393, 0.25], ["Se", "8f", 0, 0.3778, 0.5489]], "relaxed_in": "r²SCAN+rVV10", "starting_structure": "a calculated one from the Open Quantum Materials Database"}, "values": {"electron_mass_mₑ": 4.3, "electron_masses_by_direction_mₑ": {"along c": 1.9, "along a": 5.7, "along b": "over 50"}, "electron_density_of_states_mass_mₑ": 4.3, "effective_density_of_conduction_states_at_300_K_per_cm3": 2.3e+20, "conduction_bottom_at": "zone-boundary point k = (0.5, 0.5, 0)", "distance_to_the_next_conduction_band_of_its_spin_eV": 0.07, "distance_to_the_conduction_bottom_of_the_other_spin_eV": 0.97, "hole_mass_mₑ": 2.3, "hole_masses_by_direction_mₑ": {"along c": 1.0, "along a": 3.5, "along b": "over 50"}, "hole_density_of_states_mass_mₑ": 1.7, "effective_density_of_valence_states_at_300_K_per_cm3": 5.6e+19, "valence_top_at": "Γ", "distance_to_the_next_valence_band_of_its_spin_eV": 0.03, "distance_to_the_valence_top_of_the_other_spin_eV": 1.23}, "ground_state": {"method": "r²SCAN+rVV10", "program": "dft", "energy_above_hull_meV_per_atom": 0, "magnetic_order": "ferromagnetic", "kind_of_order_is_decided_in_this_method": false}, "notes_on_the_results": {"notes": ["Electrons, whose edge lies at the zone-boundary point k = (0.5, 0.5, 0): 1.90 mₑ along c, 5.73 along a and 400 along b, with a harmonic mean of 4.26. Their density-of-states mass, that of one band with both spins which would hold as many carriers as all their valleys do, is 4.35 mₑ. At the edge's own wavevector, the next band of its spin lies 0.20 eV higher. Among the states within 0.1 eV of the edge, that vertical distance falls to about 0.07 eV. The other spin's edge lies about 0.97 eV higher.", "Holes, whose edge lies at Γ: 1.01 mₑ along c, 3.52 along a and 56 along b, with a harmonic mean of 2.32. Their density-of-states mass, that of one band with both spins which would hold as many carriers as all their valleys do, is 1.70 mₑ. At the edge's own wavevector, the next band of its spin lies 0.13 eV lower. Among the states within 0.1 eV of the edge, that vertical distance falls to about 0.03 eV. The other spin's edge lies about 1.23 eV lower.", "The gap of these bands, 0.59 eV, is well under HSE06's, 2.17, so their edges may be other states than the real ones, or have other shapes.", "The remaining notes are on the crystal's structure and ground state.", "The ground state's moments on plutonium are the spins alone, without the orbital moments that spin–orbit coupling brings. The real moments on plutonium, and their order, may be quite different, or they may vanish.", "The magnetic order is undecided, since the lowest states are too close to rank with confidence."]}, "run_times": {"this_property": ["r²SCAN+rVV10 single point with band energies, 7 runs (12 atoms, 120 k-points, spin-polarised): from 99 s (bands at 1 k-point) to 4.9 min (bands at 254 k-points) on 16 vCPUs (Intel Xeon), summing to 24 min.", "BoltzTraP2, band interpolation and Boltzmann transport (12 atoms, 11 bands, 710 irreducible k-points): 20 s on 4 vCPUs (AMD EPYC).", "Together these used 6.3 vCPU-hours."]}}